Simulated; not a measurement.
{"formula": "Ca2Mg3Au2Al", "space_group": "Cm", "property": "orbital make-up of the electronic states", "method": {"name": "r²SCAN, with Löwdin's projections of the states", "program": "our DFT code", "known_error": "In our tests on 61 crystals, our DFT code and VASP agreed within 0.05 eV on a centre and 1 point on a share nine times in ten, but another choice of orbitals often changes a share by 10 to 60% of itself, and typically moves a centre by 0.1 eV, or by 0.3 for an early metal's d and 0.7 for a metal's p."}, "notes": ["Our DFT code projects the states on free atoms' orbitals, made orthogonal by Löwdin's method, and our own script averages over energy, so counts and shares are approximate.", "A shell's centre is the mean energy of the middle 80% of its filled states, over all its element's atoms, and its marks are the means around their 10% and 90% points. Its count includes its share of the bonds, so a formally empty shell has one too.", "Energies are from the Fermi level, and states are counted down to −12 eV, or −17 for Al 3p. A shell may have gaps between its marks, so its centre is a mean and needn't be a level. Weight in a distant band can pull a mark far out, and the centre too.", "Densities of states are of both spins, and are converged to about 5%, except beside narrow peaks and in dips. Those at the Fermi level are averaged over about 0.1 eV, so beside a steep edge they take in its tail.", "The empty d shell of Ca is projected on for the shares, and not for the counts.", "The d shell of Ca is wide enough to take in part of the neighbours' states, so its weight at the Fermi level can be too high.", "These states are calculated without spin–orbit coupling, which would split Au 5d."], "caution": "Some of these results are doubtful; see the notes after them.", "values": {"filled_shells": {"Au 5d": {"electrons_per_atom": 9.8, "centre_eV": -5.24, "lower_mark_eV": -5.7, "upper_mark_eV": -4.8}, "Al 3p": {"electrons_per_atom": 3.2, "centre_eV": -2.38, "lower_mark_eV": -5.9, "upper_mark_eV": -0.4}}, "states_at_the_fermi_level_per_eV_per_atom": 0.49, "mean_states_per_eV_per_atom_in_ranges_from_the_fermi_level": {"−1.5 to 0 eV": 0.42, "−0.3 to 0 eV": 0.46, "0 to 0.3 eV": 0.49, "0 to 1.5 eV": 0.37}, "shares_at_the_fermi_level_percent": {"Ca 3d": 28, "Al 3p": 20, "Au 5d": 3, "the rest": 49}, "states_at_the_fermi_level_per_eV_per_atom_of_its_element": {"Ca 3d": 0.55, "Au 5d": 0.056, "Al 3p": 0.79}}, "structure": {"cell": {"a": 10.604, "b": 4.336, "c": 7.965, "beta": 91.15}, "sites": [["Ca", "2a", 0, 0, 0], ["Ca", "2a", 0.1185, 0, 0.5169], ["Mg", "2a", 0.403, 0, 0.3094], ["Mg", "2a", 0.4097, 0, 0.7013], ["Mg", "2a", 0.7122, 0, 0.196], ["Au", "2a", 0.2806, 0, 0.9929], ["Au", "2a", 0.829, 0, 0.5146], ["Al", "2a", 0.7147, 0, 0.8127]], "relaxed_in": "r²SCAN", "starting_structure": "a calculated one from the Open Quantum Materials Database"}, "ground_state": {"method": "r²SCAN", "program": "our DFT code", "energy_above_hull_meV_per_atom": 17, "magnetic_order": "none"}, "notes_on_the_results": {"notes": ["Within 1.5 eV of the Fermi level the density of states, per eV and atom and averaged over about 0.1 eV, is highest (0.54) at −0.60 eV. It stays above half of that from −2.23 to +1.03 eV, which reaches beyond those 1.5 eV. Within 1.5 eV of the Fermi level it is lowest (0.23) at +1.35 eV.", "The rest of the states lies in shells that aren't named, such as most elements' outer s, or in no orbital, as between the atoms. At the Fermi level it is so large that the named shells are a poor description. Most metals' empty p shells aren't projected on, so their neighbours' counts and shares take in part of that weight."]}, "run_times": {"this_property": ["Our DFT code, r²SCAN single point with density of states, 2 runs (8 atoms, 405 k-points, 2,304-point k-mesh for the density of states): 64 to 65 s each on 16 vCPUs (AMD EPYC).", "Of these, the runs added for the analysis of the shells (methods run: r²SCAN) used 17 vCPU-minutes.", "Of these, the runs added for the analysis of the Fermi level (methods run: r²SCAN) used 17 vCPU-minutes.", "A calculation may also rest on runs that weren't added for it."]}}